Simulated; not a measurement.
{"formula": "Ag2MnF6", "space_group": "P4_2/mnm", "property": "band gap and magnetic moments under pressure", "method": {"name": "r²SCAN+U (U = 1.7 eV on Mn), from cells of slightly less and more volume with the shape and atoms relaxed, at 0 K", "program": "dft", "known_error": "In our tests of r²SCAN on nine mostly stiff crystals without moments, the gap's dE/d ln V was on average 1.0 eV from the measured one and its dE/dP 7 meV per GPa, though a soft crystal's error per GPa can be many times that, and those tests say nothing of a magnet's slopes."}, "notes": ["The remaining notes are on the crystal's structure and ground state.", "In our tests on five chlorides and bromides, the gap in r²SCAN with a U was up to 1.5 eV too narrow. We have tested no fluoride, whose gap may be several eV too narrow.", "r²SCAN+U can choose the wrong magnetic order, or give one to a crystal that really has none."], "caution": "Some of these results are doubtful; see the notes after them.", "structure": {"cell": {"a": 5.097, "c": 10.117}, "sites": [["Ag", "4e", 0, 0, 0.3409], ["Mn", "2a", 0, 0, 0], ["F", "4f", 0.2529, 0.2529, 0], ["F", "8j", 0.3241, 0.3241, 0.369]], "relaxed_in": "r²SCAN+U (U = 1.7 eV on Mn)", "starting_structure": "a calculated one from the Alexandria database"}, "values": {"gap_slope_with_pressure_meV_per_GPa": -48.1, "gap_slope_with_log_volume_eV": 2.69, "least_direct_gap_slope_with_log_volume_eV": 2.88, "log_moment_slope_with_log_volume": -0.29, "hydrostatic_bulk_modulus_GPa": 55.9}, "ground_state": {"method": "r²SCAN+U", "program": "dft", "energy_above_hull_meV_per_atom": 0, "band_gap_eV": 1.32, "magnetic_order": "ferromagnetic"}, "notes_on_the_results": {"notes": ["With 2% less and more volume (steps of 0.02 in ln V), and the shape and atoms relaxed, in the same magnetic order, the pressure changes by +1.18 and −1.05 GPa, which is a bulk modulus of 55.9 GPa. Each 1% of volume changes a by 0.47% and c by 0.05%.", "The r²SCAN+U gap changes by −57 meV when squeezed and by +50 meV when stretched, so dE/d ln V is 2.69 eV and dE/dP is −48.1 meV per GPa.", "The least direct gap changes by −55 meV when squeezed and by +60 meV when stretched, so its dE/d ln V is 2.88 eV and its dE/dP is −51.5 meV per GPa.", "The integral of the spin density's size, which is 0.39 μB per atom, changes by +0.59% when squeezed and by −0.57% when stretched, so d ln m/d ln V is −0.29. The net moment doesn't change.", "Its elastic constants didn't settle whether the structure is mechanically stable, and these results are for it with its symmetry kept."]}, "run_times": {"this_property": ["r²SCAN+U relaxation in a fixed cell, 5 runs (18 atoms, 150 k-points, spin-polarised): from 14 s (1 step) to 22 s (4 steps) on 16 vCPUs (AMD EPYC), summing to 95 s.", "r²SCAN+U single point with band energies, 3 runs (18 atoms, 150 k-points, spin-polarised): from 14 s to 18 s (both of those: bands at 18 k-points) on 16 vCPUs (AMD EPYC), summing to 49 s.", "Together these used 38 vCPU-minutes."]}}